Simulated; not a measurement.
{"formula": "Ti2Zn2Sn", "space_group": "Cmmm", "property": "orbital make-up of the electronic states", "method": {"name": "r²SCAN, with Löwdin's projections of the states", "program": "our DFT code", "known_error": "In our tests on 61 crystals, our DFT code and VASP agreed within 0.05 eV on a centre and 1 point on a share nine times in ten, but another choice of orbitals often changes a share by 10 to 60% of itself, and typically moves a centre by 0.1 eV, or by 0.3 for an early metal's d and 0.7 for a metal's p."}, "notes": ["Our DFT code projects the states on free atoms' orbitals, made orthogonal by Löwdin's method, and our own script averages over energy, so counts and shares are approximate.", "A shell's centre is the mean energy of the middle 80% of its filled states, over all its element's atoms, and its marks are the means around their 10% and 90% points. Its count includes its share of the bonds, so a formally empty shell has one too.", "In our tests against measurement (in arXiv:1505.05245 and arXiv:2007.11150), r²SCAN put the d states of Zn and Cd 1.6 to 3.2 eV too high.", "Energies are from the Fermi level, and states are counted down to −17 eV. A shell may have gaps between its marks, so its centre is a mean and needn't be a level. Weight in a distant band can pull a mark far out, and the centre too.", "Densities of states are of both spins, and are converged to about 5%, except beside narrow peaks and in dips. Those at the Fermi level are averaged over about 0.1 eV, so beside a steep edge they take in its tail.", "The rest of the states lies in shells that aren't named, such as most elements' outer s, or in no orbital, as between the atoms. Most metals' empty p shells aren't projected on, so their neighbours' counts and shares take in part of that weight.", "These states are calculated without spin–orbit coupling, which would split Sn 5p."], "caution": "The crystal's structure or ground state is in some doubt; see the notes after the results.", "structure": {"cell": {"a": 4.199, "b": 13.03, "c": 3.022}, "sites": [["Ti", "4i", 0, 0.1164, 0], ["Zn", "4j", 0, 0.2956, 0.5], ["Sn", "2c", 0.5, 0, 0.5]], "relaxed_in": "r²SCAN", "starting_structure": "a calculated one from the Alexandria database"}, "values": {"filled_shells": {"Ti 3d": {"electrons_per_atom": 3.2, "centre_eV": -1.5, "lower_mark_eV": -4.7, "upper_mark_eV": -0.3}, "Zn 3d": {"electrons_per_atom": 9.9, "centre_eV": -7.6, "lower_mark_eV": -8.1, "upper_mark_eV": -7.1}, "Sn 5s": {"electrons_per_atom": 1.4, "centre_eV": -8.44, "lower_mark_eV": -10.6, "upper_mark_eV": -4.0}, "Sn 5p": {"electrons_per_atom": 3.3, "centre_eV": -3.74, "lower_mark_eV": -7.5, "upper_mark_eV": -1.6}}, "states_at_the_fermi_level_per_eV_per_atom": 0.4, "mean_states_per_eV_per_atom_in_ranges_from_the_fermi_level": {"−1.5 to 0 eV": 0.68, "−0.3 to 0 eV": 0.49, "0 to 0.3 eV": 0.47, "0 to 1.5 eV": 0.95}, "shares_at_the_fermi_level_percent": {"Ti 3d": 82, "Sn 5p": 4, "Zn 3d": 1, "Sn 5s": 1, "the rest": 13}, "states_at_the_fermi_level_per_eV_per_atom_of_its_element": {"Ti 3d": 0.83, "Zn 3d": 0.012, "Sn 5s": 0.011, "Sn 5p": 0.077}}, "ground_state": {"method": "r²SCAN", "program": "our DFT code", "energy_above_hull_meV_per_atom": 79, "magnetic_order": "antiferromagnetic", "kind_of_order_is_decided_in_this_method": false}, "notes_on_the_results": {"notes": ["Within 1.5 eV of the Fermi level the density of states, per eV and atom and averaged over about 0.1 eV, is highest (1.55) at +1.30 eV. Within 1.5 eV of the Fermi level it is lowest (0.40) at the Fermi level.", "The remaining notes are on the crystal's structure and ground state.", "The magnetic order is undecided, since the lowest states are too close to rank with confidence. DFT often gives a metal weak moments that the real one lacks, so this one's may not be real."]}, "run_times": {"this_property": ["Our DFT code, r²SCAN single point with density of states (10 atoms, 360 k-points, 1,980-point k-mesh for the density of states, spin-polarised): 56 s on 16 vCPUs (AMD EPYC)."]}}